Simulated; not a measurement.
{"formula": "AgFeS2", "space_group": "I-42d", "property": "Raman spectrum", "method": {"name": "harmonic modes at Γ, from force constants by displacements in r²SCAN, and Born charges and Raman tensors by perturbation theory in PBEsol, with Placzek's formula for a powder's areas at 532 nm and 300 K, off resonance", "program": "The DFT code, with our own scripts for the modes, their symmetries and their areas", "known_error": "In our tests on 11 magnets with a gap, ten of them with a U, half of 62 measured Raman lines were met within 1.2%, and nine in ten within 3.8%."}, "notes": ["Strongest means of largest area. Widths aren't calculated, and a narrow line may stand taller.", "At third order the DFT code takes a magnet only in a GGA without a U, whose gap is usually far too narrow, and the response may then be several times too large.", "Only a few kinds of bond are examined in naming a mode's motion, so it may also stretch others.", "Scattering by magnons is left out.", "The remaining notes are on the crystal's structure and ground state.", "r²SCAN's large moments can open a gap in a chalcogenide or pnictide of Fe, Co or Ni that is really a metal, as FeSe is, though a real gap may also be over twice as wide.", "r²SCAN can choose the wrong magnetic order, or give one to a crystal that really has none."], "caution": "Some of these results are doubtful; see the notes after them.", "structure": {"cell": {"a": 5.653, "c": 10.398}, "sites": [["Ag", "4a", 0, 0, 0], ["Fe", "4b", 0, 0, 0.5], ["S", "8d", 0.2947, 0.25, 0.125]], "relaxed_in": "r²SCAN", "starting_structure": "a measured one from the Crystallography Open Database"}, "values": {"lines_allowed_by_symmetry": 13, "strongest_line_cm-1": null, "strongest_line_percent_of_area": null, "strongest_line_efficiency_1e-9_per_cm_per_sr": null, "total_efficiency_1e-9_per_cm_per_sr": null, "lines": [{"frequency_cm-1": 40, "symmetry": "E", "area_percent_of_strongest": null, "kinetic_energy_and_motion": "Ag 81%"}, {"frequency_cm-1": 53, "symmetry": "B1", "area_percent_of_strongest": null, "kinetic_energy_and_motion": "Ag 91%"}, {"frequency_cm-1": 64, "symmetry": "B2", "area_percent_of_strongest": null, "kinetic_energy_and_motion": "Ag 46%, Fe 38%, S 17%"}, {"frequency_cm-1": 96, "symmetry": "E", "area_percent_of_strongest": null, "kinetic_energy_and_motion": "Fe 43%, Ag 38%, S 20%"}, {"frequency_cm-1": 163, "symmetry": "E", "area_percent_of_strongest": null, "kinetic_energy_and_motion": "Fe 51%, S 31%, Ag 19%"}, {"frequency_cm-1": 182, "symmetry": "B1", "area_percent_of_strongest": null, "kinetic_energy_and_motion": "Fe 56%, S 35%"}, {"frequency_cm-1": 208, "symmetry": "E", "area_percent_of_strongest": null, "kinetic_energy_and_motion": "S 83%"}, {"frequency_cm-1": 208, "symmetry": "B2", "area_percent_of_strongest": null, "kinetic_energy_and_motion": "S 83%"}, {"frequency_cm-1": 270, "symmetry": "A1", "area_percent_of_strongest": null, "kinetic_energy_and_motion": "S 100%"}, {"frequency_cm-1": 307, "symmetry": "B1", "area_percent_of_strongest": null, "kinetic_energy_and_motion": "S 60%, Fe 40%; stretches Fe–S"}, {"frequency_cm-1": 308, "symmetry": "E", "area_percent_of_strongest": null, "kinetic_energy_and_motion": "S 53%, Fe 47%; stretches Fe–S"}, {"frequency_cm-1": 359, "symmetry": "E", "area_percent_of_strongest": null, "kinetic_energy_and_motion": "S 70%, Fe 30%; stretches Fe–S"}, {"frequency_cm-1": 368, "symmetry": "B2", "area_percent_of_strongest": null, "kinetic_energy_and_motion": "S 72%, Fe 28%; stretches Fe–S"}], "optical_modes_by_where_symmetry_allows_them": {"Raman": "A1 + 3B1", "Raman and infrared": "3B2 + 6E", "neither Raman nor infrared": "2A2"}, "mean_electronic_permittivity_in_PBEsol": null}, "ground_state": {"method": "r²SCAN", "program": "dft", "energy_above_hull_meV_per_atom": 0, "magnetic_order": "antiferromagnetic"}, "notes_on_the_results": {"notes": ["Those differ slightly, which adds to the error of any difference between the runs, and can by itself fail a check.", "The program's own bound on the numerical error of the Raman tensors, in PBEsol, stayed over a quarter of their largest entry on the meshes that were tried. That happens where the bands are light and the gap is narrow, and here the gap on the k-mesh is about 0.1 eV. So the lines' areas, the permittivity and any longitudinal frequency are unsettled, and nothing that rests on them counts as a value.", "Its lines under 50 cm⁻¹ aren't counted among the strongest, in the shares or in the efficiencies. They lie close to the laser's own line, and their areas go nearly as the inverse square of an unsure frequency. As calculated, and in percent of the strongest line above 50 cm⁻¹, the area is 2 at 40 cm⁻¹.", "By the unsettled areas, the line of largest area above 50 cm⁻¹, at 308 cm⁻¹ and of symmetry E, has an efficiency of 52630 × 10⁻⁹ per cm and steradian, and 31% of the area of all the transverse lines above 50 cm⁻¹. Together, they have 167892 × 10⁻⁹ per cm and steradian.", "A spectrum might not resolve the strongest and the line at 307.0 cm⁻¹. As one line, they would have an efficiency of 83675 × 10⁻⁹ per cm and steradian, but only vibrations that symmetry makes equal count as one line here.", "The Raman tensors hadn't settled with the k-points and the real-space grids. The DFT code bounds their error by 29% of the largest entry, and a strength goes as their square.", "With a least direct gap of only 0.40 eV in PBEsol, the Raman strengths are rough, and in our test a gap of 1.2 eV gave ZnO the wrong strongest line. They grow fast as a gap narrows, so any error in the gap shows in them, and a laser of 2.33 eV that is near the real gap, or above it, gives other strengths, by resonance.", "Polar modes are given at their transverse frequencies, with only the Raman area that is scattered within about 15 cm⁻¹ of those. Their longitudinal and oblique waves scatter at other frequencies, up to 384 cm⁻¹, and are left out of the lines, the total and the shares.", "A separate calculation of its harmonic spectrum, by frozen waves, found no imaginary mode at its own wavevectors."]}, "run_times": {"this_property": ["r²SCAN finite-difference Γ-point phonons with their ground state (8 atoms, 147 k-points, spin-polarised): 4.5 min on 16 vCPUs (AMD EPYC).", "r²SCAN finite-difference Γ-point phonons with their ground state (8 atoms, 600 k-points, spin-polarised): 11 min on 16 vCPUs (AMD EPYC).", "PBEsol single point, 4 runs (8 atoms, spin-polarised): from 5 s (75 k-points) to 10 s (147 k-points) on 4 vCPUs (AMD EPYC), summing to 30 s.", "PBEsol DFPT Raman tensors and χ⁽²⁾ with their ground state, 2 runs (8 atoms, 8×8×8 non-uniform k-mesh for the field's response in a reduced basis, spin-polarised): 8.7 min (4×4×4 k-mesh) and 16 min (6×6×6 k-mesh) on 16 vCPUs.", "PBEsol DFPT permittivity and Born charges with their ground state (8 atoms, 147 k-points, 8×8×8 k-mesh for the density and further k-points of its own for the field's response, spin-polarised): 58 s on 16 vCPUs (Intel Xeon).", "PBEsol single point with band energies (8 atoms, 245 k-points, bands at 128 k-points, spin-polarised): 12 s on 16 vCPUs (Intel Xeon).", "PBEsol single point with band energies (8 atoms, 245 k-points, bands at 8 k-points, spin-polarised): 10 s on 4 vCPUs (AMD EPYC).", "Together these used 11 vCPU-hours."]}}